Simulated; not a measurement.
{"formula": "Cr2Ti3Sb(PO4)6", "space_group": "P1", "property": "orbital make-up of the electronic states", "method": {"name": "r²SCAN+U (U = 1 eV on Cr and 1.4 eV on Ti), with Löwdin's projections of the states", "program": "our DFT code", "known_error": "In our tests on eleven compounds of Cr to Ni, VASP's U, which acts on other orbitals than our DFT code's, gave the d states 1 to 9 points more of the valence edge, in one made the lowest empty state another band's, and moved the d states' centre up by up to 0.4 eV and the anion's p down by up to 0.6 in the five where those were compared, while another choice of orbitals often changes a share by 10 to 60% of itself."}, "notes": ["Our DFT code projects the states on free atoms' orbitals, made orthogonal by Löwdin's method, and our own script averages over energy, so counts and shares are approximate.", "A shell's centre is the mean energy of the middle 80% of its filled states, over all its element's atoms, and its marks are the means around their 10% and 90% points. Its count includes its share of the bonds, so a formally empty shell has one too.", "What a shell has below the lowest energy that is counted, as in the 2s bands of N, O and F, is left out, so its count can be short.", "Energies are from the valence-band top, and states are counted down to −12 eV, or −17 for Sb 5s. A shell may have gaps between its marks, so its centre is a mean and needn't be a level. Weight in a distant band can pull a mark far out, and the centre too.", "The U lowers the filled states of the shell that it acts on and raises the empty ones, so these figures depend on its size.", "The shares of the highest filled and the lowest empty state are means over any states that are degenerate with them. Those within 0.3 eV can differ, since a flatter band nearby can outweigh that state.", "The rest of the states lies in shells that aren't named, such as most elements' outer s, or in no orbital, as between the atoms. Most metals' empty p shells aren't projected on, so their neighbours' counts and shares take in part of that weight.", "These states are calculated without spin–orbit coupling, which would split Sb 5p.", "The remaining notes are on the crystal's structure and ground state.", "In our tests on oxides, the gap in r²SCAN with a U missed measured ones by 0.5 eV on average, and was about as often too wide as too narrow.", "r²SCAN+U can choose the wrong magnetic order, or give one to a crystal that really has none.", "With a U, an order of the d orbitals can distort a crystal far more than it really does."], "caution": "The crystal's structure or ground state is in some doubt; see the notes after the results.", "structure": {"cell": {"a": 8.557, "b": 8.567, "c": 8.599, "alpha": 119.54, "beta": 92.53, "gamma": 116.59}, "sites": [["Cr", "1a", 0, 0, 0], ["Cr", "1a", 0.4804, 0.9609, 0.4875], ["Ti", "1a", 0.1166, 0.2663, 0.847], ["Ti", "1a", 0.3369, 0.6689, 0.6378], ["Ti", "1a", 0.6298, 0.2652, 0.3547], ["Sb", "1a", 0.842, 0.6681, 0.1214], ["P", "1a", 0.0058, 0.7504, 0.5657], ["P", "1a", 0.253, 0.7764, 0.0301], ["P", "1a", 0.4514, 0.497, 0.2413], ["P", "1a", 0.5044, 0.4373, 0.7219], ["P", "1a", 0.7126, 0.1592, 0.9435], ["P", "1a", 0.9499, 0.1873, 0.4413], ["O", "1a", 0.0138, 0.9372, 0.7422], ["O", "1a", 0.1, 0.4161, 0.5151], ["O", "1a", 0.1316, 0.8533, 0.0055], ["O", "1a", 0.1455, 0.5568, 0.9946], ["O", "1a", 0.2009, 0.787, 0.6067], ["O", "1a", 0.2672, 0.3261, 0.0781], ["O", "1a", 0.3525, 0.3333, 0.7838], ["O", "1a", 0.3582, 0.7601, 0.8862], ["O", "1a", 0.4022, 0.9411, 0.2343], ["O", "1a", 0.4159, 0.6582, 0.403], ["O", "1a", 0.4526, 0.5234, 0.6218], ["O", "1a", 0.5092, 0.3827, 0.301], ["O", "1a", 0.5336, 0.2612, 0.5684], ["O", "1a", 0.564, 0.9644, 0.7451], ["O", "1a", 0.6058, 0.6286, 0.1946], ["O", "1a", 0.6616, 0.1613, 0.1132], ["O", "1a", 0.6889, 0.6245, 0.8819], ["O", "1a", 0.7236, 0.3438, 0.9482], ["O", "1a", 0.7551, 0.1537, 0.4155], ["O", "1a", 0.8499, 0.5378, 0.5283], ["O", "1a", 0.8952, 0.1661, 0.9552], ["O", "1a", 0.9533, 0.0413, 0.2469], ["O", "1a", 0.9648, 0.7452, 0.391], ["O", "1a", 0.9759, 0.139, 0.5849]], "relaxed_in": "r²SCAN+U (U = 1 eV on Cr and 1.4 eV on Ti)", "starting_structure": "a calculated one from the Alexandria database"}, "values": {"filled_shells": {"Cr 3d": {"electrons_per_atom": 4.3, "centre_eV": -1.9, "lower_mark_eV": -5.6, "upper_mark_eV": -0.5}, "Ti 3d": {"electrons_per_atom": 1.9, "centre_eV": -5.33, "lower_mark_eV": -9.1, "upper_mark_eV": -0.4}, "Sb 5s": {"electrons_per_atom": 1.7, "centre_eV": -6.53, "lower_mark_eV": -12.0, "upper_mark_eV": -1.2}, "Sb 5p": {"electrons_per_atom": 1.3, "centre_eV": -6.67, "lower_mark_eV": -9.9, "upper_mark_eV": -2.2}, "P 3p": {"electrons_per_atom": 1.0, "centre_eV": -7.44, "lower_mark_eV": -8.7, "upper_mark_eV": -4.6}, "O 2p": {"electrons_per_atom": 5.0, "centre_eV": -5.21, "lower_mark_eV": -8.8, "upper_mark_eV": -2.8}}, "shares_within_0.3_eV_of_the_valence_band_top_percent": {"Ti 3d": 42, "Cr 3d": 40, "O 2p": 11, "P 3p": 1, "the rest": 6}, "shares_within_0.3_eV_of_the_conduction_band_bottom_percent": {"Ti 3d": 79, "O 2p": 13, "Cr 3d": 3, "P 3p": 2, "the rest": 4}, "shares_of_the_highest_filled_state_percent": {"Cr 3d": 77, "O 2p": 14, "Sb 5s": 1, "the rest": 7}, "shares_of_the_lowest_empty_state_percent": {"Ti 3d": 79, "O 2p": 12, "Cr 3d": 4, "P 3p": 2, "the rest": 4}, "other_spins_edge_below_the_valence_band_top_eV": 0.01, "other_spins_edge_above_the_conduction_band_bottom_eV": 0.02, "top_and_bottom_have_opposite_spins": false}, "ground_state": {"method": "r²SCAN+U", "program": "our DFT code", "energy_above_hull_meV_per_atom": 91, "magnetic_order": "ferrimagnetic", "kind_of_order_is_decided_in_this_method": false}, "notes_on_the_results": {"notes": ["The remaining notes are on the crystal's structure and ground state.", "The crystal's relaxation moved far from the starting structure.", "The crystal's relaxation began in space group R3 with 36 atoms in the primitive cell, and didn't keep that symmetry.", "The magnetic order is undecided, since the lowest states are too close to rank with confidence.", "The electrons with a U may settle in several states, and this is the lowest that a search found in this cell."]}, "run_times": {"this_property": ["Our DFT code, r²SCAN+U single point with density of states (36 atoms, 80 k-points, 576-point k-mesh for the density of states, spin-polarised): 14 min on 16 vCPUs (AMD EPYC)."]}}